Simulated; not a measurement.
{"formula": "C14H18Br2HgN2", "space_group": "P-1", "property": "electric field gradients and quadrupole couplings", "method": {"name": "r²SCAN+rVV10", "program": "dft", "known_error": "These runs use's own PAW data, which differ from the ground state's."}, "notes": ["The gradients are for atoms at rest. Vzz is the tensor's principal value of largest size. A coupling is the size of eQVzz/h, for the isotope's tabulated quadrupole moment Q (Stone, IAEA, INDC(NDS)-0833, 2021). A site's number counts its element's sites in the structure's order.", "Spin–orbit coupling is left out, which can move the gradients at and beside Hg. In our tests it moved some heavy elements' by next to nothing, and Bi's in Bi₂Se₃ by over half.", "We haven't compared a gradient at Hg with measurement, so the known error doesn't cover it.", "Our tests had no ²H, and no ¹⁴N in a molecule. Where water or a CH₃, NH₃ or NH₄ group turns, a measured coupling is an average, and can be far smaller.", "The remaining notes are on the crystal's structure and ground state.", "In a crystal of molecules, the gap in r²SCAN+rVV10 was typically 35 to 45% narrower than by G₀W₀ in our tests."], "values": {"sites": {"N1": {"Vzz_1e21_V_per_m2": -6.91, "asymmetry": 0.31, "isotope": "14N", "quadrupole_coupling_size_MHz": 3.42, "highest_NQR_line_MHz": 2.83}, "N2": {"Vzz_1e21_V_per_m2": -7.18, "asymmetry": 0.32, "isotope": "14N", "quadrupole_coupling_size_MHz": 3.55, "highest_NQR_line_MHz": 2.94}, "H1": {"Vzz_1e21_V_per_m2": 2.73, "asymmetry": 0.07, "isotope": "2H", "quadrupole_coupling_size_MHz": 0.189, "highest_NQR_line_MHz": 0.145}, "H2": {"Vzz_1e21_V_per_m2": 2.72, "asymmetry": 0.06, "isotope": "2H", "quadrupole_coupling_size_MHz": 0.188, "highest_NQR_line_MHz": 0.144}, "H3": {"Vzz_1e21_V_per_m2": 2.61, "asymmetry": 0.09, "isotope": "2H", "quadrupole_coupling_size_MHz": 0.18, "highest_NQR_line_MHz": 0.139}, "H4": {"Vzz_1e21_V_per_m2": 2.62, "asymmetry": 0.09, "isotope": "2H", "quadrupole_coupling_size_MHz": 0.181, "highest_NQR_line_MHz": 0.14}, "H5": {"Vzz_1e21_V_per_m2": 2.7, "asymmetry": 0.03, "isotope": "2H", "quadrupole_coupling_size_MHz": 0.187, "highest_NQR_line_MHz": 0.141}, "H6": {"Vzz_1e21_V_per_m2": 2.65, "asymmetry": 0.09, "isotope": "2H", "quadrupole_coupling_size_MHz": 0.183, "highest_NQR_line_MHz": 0.141}, "H7": {"Vzz_1e21_V_per_m2": 2.63, "asymmetry": 0.03, "isotope": "2H", "quadrupole_coupling_size_MHz": 0.182, "highest_NQR_line_MHz": 0.138}, "H8": {"Vzz_1e21_V_per_m2": 2.67, "asymmetry": 0.02, "isotope": "2H", "quadrupole_coupling_size_MHz": 0.184, "highest_NQR_line_MHz": 0.139}, "H9": {"Vzz_1e21_V_per_m2": 2.64, "asymmetry": 0.09, "isotope": "2H", "quadrupole_coupling_size_MHz": 0.182, "highest_NQR_line_MHz": 0.141}, "H10": {"Vzz_1e21_V_per_m2": 2.68, "asymmetry": 0.05, "isotope": "2H", "quadrupole_coupling_size_MHz": 0.185, "highest_NQR_line_MHz": 0.141}, "H11": {"Vzz_1e21_V_per_m2": 2.66, "asymmetry": 0.03, "isotope": "2H", "quadrupole_coupling_size_MHz": 0.184, "highest_NQR_line_MHz": 0.139}, "H12": {"Vzz_1e21_V_per_m2": 2.66, "asymmetry": 0.04, "isotope": "2H", "quadrupole_coupling_size_MHz": 0.184, "highest_NQR_line_MHz": 0.14}, "H13": {"Vzz_1e21_V_per_m2": 2.62, "asymmetry": 0.03, "isotope": "2H", "quadrupole_coupling_size_MHz": 0.181, "highest_NQR_line_MHz": 0.137}, "H14": {"Vzz_1e21_V_per_m2": 2.71, "asymmetry": 0.04, "isotope": "2H", "quadrupole_coupling_size_MHz": 0.187, "highest_NQR_line_MHz": 0.142}, "H15": {"Vzz_1e21_V_per_m2": 2.64, "asymmetry": 0.03, "isotope": "2H", "quadrupole_coupling_size_MHz": 0.183, "highest_NQR_line_MHz": 0.139}, "H16": {"Vzz_1e21_V_per_m2": 2.74, "asymmetry": 0.04, "isotope": "2H", "quadrupole_coupling_size_MHz": 0.19, "highest_NQR_line_MHz": 0.144}, "H17": {"Vzz_1e21_V_per_m2": 2.66, "asymmetry": 0.04, "isotope": "2H", "quadrupole_coupling_size_MHz": 0.184, "highest_NQR_line_MHz": 0.14}, "H18": {"Vzz_1e21_V_per_m2": 2.69, "asymmetry": 0.03, "isotope": "2H", "quadrupole_coupling_size_MHz": 0.186, "highest_NQR_line_MHz": 0.141}, "Hg": {"Vzz_1e21_V_per_m2": -25.5, "asymmetry": 0.48, "Vzz_axis": "at 89° to its shortest bond (to N)", "isotope": "201Hg", "quadrupole_coupling_size_MHz": 239, "highest_NQR_line_MHz": 124}, "C1": {"Vzz_1e21_V_per_m2": 3.54, "asymmetry": 0.14}, "C2": {"Vzz_1e21_V_per_m2": 3.48, "asymmetry": 0.14}, "C3": {"Vzz_1e21_V_per_m2": 2.76, "asymmetry": 0.73}, "C4": {"Vzz_1e21_V_per_m2": 3.41, "asymmetry": 0.2}, "C5": {"Vzz_1e21_V_per_m2": 2.71, "asymmetry": 0.75}, "C6": {"Vzz_1e21_V_per_m2": 3.37, "asymmetry": 0.22}, "C7": {"Vzz_1e21_V_per_m2": 2.65, "asymmetry": 0.74}, "C8": {"Vzz_1e21_V_per_m2": 3.39, "asymmetry": 0.21}, "C9": {"Vzz_1e21_V_per_m2": 3.39, "asymmetry": 0.18}, "C10": {"Vzz_1e21_V_per_m2": 2.6, "asymmetry": 0.72}, "C11": {"Vzz_1e21_V_per_m2": 0.8, "asymmetry": 0.24}, "C12": {"Vzz_1e21_V_per_m2": 0.88, "asymmetry": 0.17}, "C13": {"Vzz_1e21_V_per_m2": 0.84, "asymmetry": 0.13}, "C14": {"Vzz_1e21_V_per_m2": 0.92, "asymmetry": 0.32}, "Br1": {"Vzz_1e21_V_per_m2": 42.7, "asymmetry": 0.05, "isotope": "79Br", "quadrupole_coupling_size_MHz": 319, "highest_NQR_line_MHz": 159}, "Br2": {"Vzz_1e21_V_per_m2": 41.4, "asymmetry": 0.05, "isotope": "79Br", "quadrupole_coupling_size_MHz": 309, "highest_NQR_line_MHz": 155}}}, "structure": {"cell": {"a": 7.914, "b": 8.723, "c": 12.23, "alpha": 77.03, "beta": 86.16, "gamma": 75.74}, "sites": [["N", "2i", 0.039, 0.2925, 0.0653], ["N", "2i", 0.0653, 0.0724, 0.33], ["H", "2i", 0.0091, 0.6443, 0.4595], ["H", "2i", 0.0421, 0.887, 0.1794], ["H", "2i", 0.2005, 0.8448, 0.6527], ["H", "2i", 0.2274, 0.6242, 0.9203], ["H", "2i", 0.2751, 0.9598, 0.835], ["H", "2i", 0.3017, 0.2013, 0.0432], ["H", "2i", 0.3154, 0.151, 0.4668], ["H", "2i", 0.3408, 0.143, 0.7893], ["H", "2i", 0.3287, 0.9735, 0.3175], ["H", "2i", 0.3207, 0.538, 0.4075], ["H", "2i", 0.3214, 0.2312, 0.5855], ["H", "2i", 0.3991, 0.0193, 0.5937], ["H", "2i", 0.3788, 0.6325, 0.1644], ["H", "2i", 0.36, 0.8415, 0.1116], ["H", "2i", 0.4019, 0.6379, 0.4949], ["H", "2i", 0.4173, 0.0124, 0.9177], ["H", "2i", 0.4362, 0.701, 0.0236], ["H", "2i", 0.4523, 0.674, 0.3498], ["Hg", "2i", 0.0955, 0.3468, 0.242], ["C", "2i", 0.0251, 0.7655, 0.4234], ["C", "2i", 0.019, 0.8339, 0.1113], ["C", "2i", 0.0927, 0.9517, 0.639], ["C", "2i", 0.1206, 0.1044, 0.5919], ["C", "2i", 0.1236, 0.6886, 0.9678], ["C", "2i", 0.1511, 0.1473, 0.9216], ["C", "2i", 0.1728, 0.2132, 0.0117], ["C", "2i", 0.1603, 0.7505, 0.0568], ["C", "2i", 0.1909, 0.7889, 0.3926], ["C", "2i", 0.2035, 0.9466, 0.3449], ["C", "2i", 0.3044, 0.0603, 0.8632], ["C", "2i", 0.2994, 0.1269, 0.5581], ["C", "2i", 0.3499, 0.6525, 0.4116], ["C", "2i", 0.344, 0.7307, 0.0906], ["Br", "2i", 0.1975, 0.4968, 0.7058], ["Br", "2i", 0.4233, 0.2941, 0.2379]], "relaxed_in": "r²SCAN+rVV10", "starting_structure": "a measured one from the Crystallography Open Database"}, "ground_state": {"method": "r²SCAN+rVV10", "program": "dft", "energy_above_hull_meV_per_atom": 159, "magnetic_order": "none"}, "notes_on_the_results": {"notes": ["The remaining notes are on the crystal's structure and ground state.", "Its volume ends 9% smaller than in the measured structure from which it began. The calculation leaves out thermal and zero-point expansion."]}, "run_times": {"this_property": ["r²SCAN+rVV10 single point with electric field gradients (74 atoms, 60 k-points): 71 s on 4 vCPUs (Intel Xeon)."]}}